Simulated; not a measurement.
{"formula": "Ti2Pd2GaBi", "space_group": "I-42d", "property": "band gap under pressure", "method": {"name": "r²SCAN, from cells of slightly less and more volume with the shape and atoms relaxed, at 0 K", "program": "dft", "known_error": "In our tests of r²SCAN on nine mostly stiff crystals without moments, the gap's dE/d ln V was on average 1.0 eV from the measured one and its dE/dP 7 meV per GPa, though a soft crystal's error per GPa can be many times that."}, "notes": ["The slopes leave out spin–orbit coupling, which can change them.", "The remaining notes are on the crystal's structure and ground state.", "Without spin–orbit coupling, the gap in r²SCAN of a compound of Pb, Bi or Po can be far wider than the real one, as it is in PbTe and Bi₂Te₃."], "caution": "Some of these results are doubtful; see the notes after them.", "values": {"gap_slope_with_pressure_meV_per_GPa": 6.2, "gap_slope_with_log_volume_eV": -0.77, "least_direct_gap_slope_with_log_volume_eV": -0.77, "hydrostatic_bulk_modulus_GPa": 123}, "structure": {"cell": {"a": 6.145, "c": 12.204}, "sites": [["Ti", "8c", 0, 0, 0.2426], ["Pd", "8d", 0.2318, 0.25, 0.125], ["Ga", "4a", 0, 0, 0], ["Bi", "4b", 0, 0, 0.5]], "relaxed_in": "r²SCAN", "starting_structure": "a calculated one from the Open Quantum Materials Database"}, "ground_state": {"method": "r²SCAN", "program": "dft", "energy_above_hull_meV_per_atom": 36, "band_gap_eV": 0.52, "band_gap_with_spin_orbit_eV": 0.5, "magnetic_order": "none"}, "notes_on_the_results": {"notes": ["With 2% less and more volume (steps of 0.02 in ln V), and the shape and atoms relaxed, the pressure changes by +2.58 and −2.34 GPa, which is a bulk modulus of 123 GPa. Each 1% of volume changes a by 0.33% and c by 0.35%.", "The r²SCAN gap changes by +15 meV when squeezed and by −16 meV when stretched, so dE/d ln V is −0.77 eV and dE/dP is 6.2 meV per GPa.", "The gap stays direct, so the least direct gap has nearly the same slope.", "A slope of under 1 eV in the volume is within the method's error, so even its sign is unsure."]}, "run_times": {"this_property": ["r²SCAN relaxation in a fixed cell, 5 runs (12 atoms, 200 k-points): from 9 s (1 step) to 16 s (3 steps) on 16 vCPUs (AMD EPYC), summing to 65 s.", "r²SCAN single point with band energies, 3 runs (12 atoms, 5×5×5 k-mesh, bands at 31 k-points): 19 to 21 s each on 4 vCPUs (AMD EPYC), summing to 59 s.", "Together these used 21 vCPU-minutes."]}}